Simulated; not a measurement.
{"formula": "Bi3SbS6", "space_group": "Cmc2_1", "property": "dielectric response", "method": {"name": "r²SCAN perturbation theory for the field, and r²SCAN+rVV10 finite displacements for the vibrations, at 0 K", "program": "dft", "known_error": "In our tests of r²SCAN on salts of Pb or Bi, without spin–orbit coupling, the electronic permittivity was typically 26% too low where it was over 10 (6 crystals)."}, "notes": ["r²SCAN can greatly overstate the polar distortion of a salt of Pb or Bi, and the frequencies and the static permittivity may then be well off.", "The indices and the reflectance, at normal incidence, hold well below the gap and above the vibrations, and the polarisability is by Clausius and Mossotti's relation. A single permittivity is a mean over directions, and the single index and the reflectance follow from the mean electronic permittivity. The principal indices are listed lowest first, and the birefringence is their spread.", "Tensors have x along a and y in the plane of a and b, and a Born tensor is that of the atom at its site's listed position, with a row for each direction of the field. An element's sites are numbered in the structure's order.", "The listed frequencies are harmonic, at Γ and transverse, with each degenerate set given once, and a negative one is imaginary. Stability away from Γ wasn't calculated.", "The remaining notes are on the crystal's structure and ground state.", "Without spin–orbit coupling, the gap in r²SCAN+rVV10 of a compound of Pb, Bi or Po can be far wider than the real one, as it is in PbTe and Bi₂Te₃.", "With spin–orbit coupling a gap in r²SCAN+rVV10 is usually too narrow, so it needn't be nearer the real one than the gap without."], "caution": "Some of these results are doubtful; see the notes after them.", "structure": {"cell": {"a": 10.913, "b": 13.848, "c": 6.943}, "sites": [["Bi", "4a", 0, 0.1066, 0], ["Bi", "8b", 0.1926, 0.39, 0.0268], ["Sb", "4a", 0, 0.3297, 0.5851], ["S", "4a", 0, 0.2652, 0.2098], ["S", "4a", 0, 0.476, 0.8389], ["S", "8b", 0.1613, 0.2376, 0.7574], ["S", "8b", 0.1724, 0.0297, 0.2379]], "relaxed_in": "r²SCAN+rVV10", "starting_structure": "a calculated one from the Alexandria database"}, "values": {"static_permittivity": null, "electronic_permittivity": 11.8, "ionic_permittivity": null, "refractive_index": 3.44, "principal_refractive_indices": [3.276, 3.42, 3.62], "birefringence": 0.344, "reflectance_below_the_gap": 0.302, "electronic_polarisability_Å3_per_formula_unit": 49.1, "static_permittivity_tensor": null, "electronic_permittivity_tensor": [[10.7, 0, 0], [0, 11.7, 0], [0, 0, 13.1]], "born_charges_e": [{"site": "Bi1", "mean": 5.06, "tensor": [[5.22, 0, 0], [0, 5.47, -0.57], [0, -0.51, 4.48]]}, {"site": "Bi2", "mean": 5.41, "tensor": [[5.53, 0.64, 0.86], [0.95, 5.21, -0.2], [1.15, -0.52, 5.49]]}, {"site": "Sb", "mean": 4.19, "tensor": [[2.52, 0, 0], [0, 3.42, 0.33], [0, 1.01, 6.61]]}, {"site": "S1", "mean": -3.47, "tensor": [[-2.43, 0, 0], [0, -3.75, -1.16], [0, -0.8, -4.24]]}, {"site": "S2", "mean": -3.85, "tensor": [[-3.96, 0, 0], [0, -3.2, -0.45], [0, -0.73, -4.38]]}, {"site": "S3", "mean": -3.03, "tensor": [[-2.6, 0.75, 0.25], [0.79, -3.34, -0.5], [0.18, -0.24, -3.16]]}, {"site": "S4", "mean": -3.34, "tensor": [[-3.6, 0.28, -1.3], [0.27, -2.85, -0.41], [-0.47, -0.53, -3.58]]}], "infrared_active_frequencies_cm-1": [20, 31, 37, 42, 49, 51, 61, 62, 67, 69, 78, 93, 98, 101, 108, 110, 112, 113, 114, 131, 132, 134, 139, 164, 170, 171, 181, 191, 193, 194, 196, 211, 212, 226, 226, 247, 247, 257, 272, 285, 286, 289, 314, 315], "permittivity_that_each_adds": null, "other_optical_frequencies_cm-1": [-39, 25, 44, 60, 81, 115, 130, 143, 169, 201, 227, 259, 296], "highest_polar_longitudinal_frequency_cm-1": 328}, "ground_state": {"method": "r²SCAN+rVV10", "program": "dft", "energy_above_hull_meV_per_atom": 92, "magnetic_order": "none"}, "notes_on_the_results": {"notes": ["The static permittivity is too unsure to count as a result. A vibration at Γ is imaginary, at 39i cm⁻¹, so in r²SCAN+rVV10 the crystal would distort, unless zero-point motion or heat holds it. The ions' response holds only at a minimum. Moving the atoms along the vibration at 39i cm⁻¹ would lower the space group to P2_1. As calculated, the static permittivity would be 47.0 along a, 37.4 along b and 58.5 along c, with a mean of 47.6.", "The lowest optical vibration's kinetic energy is 55% Sb, 29% S and 16% Bi, and the highest one's 91% S.", "By site, the lowest vibration's kinetic energy is 55% Sb, 26% S3 and 15% Bi2.", "With so narrow a gap the electronic permittivity can be far off.", "The remaining notes are on the crystal's structure and ground state.", "Another structure of this formula, one from Alexandria in space group P2_1/m, lies 60 meV per atom below the crystal."]}, "run_times": {"this_property": ["r²SCAN+rVV10 finite-difference Γ-point phonons with their ground state (20 atoms, 36 k-points): 3.4 min on 16 vCPUs (Intel Xeon).", "r²SCAN DFPT permittivity and Born charges with their ground state (20 atoms, 36 k-points, further k-points of its own for the field's response): 99 s on 16 vCPUs (Intel Xeon).", "Together these used 81 vCPU-minutes."]}}